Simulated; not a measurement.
{"formula": "C6H8FNO2", "space_group": "P4_1", "property": "Bader charges", "method": {"name": "r²SCAN+rVV10, with Bader's analysis of the density", "program": "our DFT code", "known_error": "In our tests on over 100 crystals, our DFT code's and VASP's mean charges of an element differed by 0.01 e in the median, and by about 0.3 e at most, in perchlorates, where our DFT code's match a calculation with all the electrons."}, "notes": ["Sites are numbered by element in the order of the structure's list, and are given only where an element's atoms differ by 0.05 e or more.", "A Bader charge is not an oxidation state: in a salt it's usually smaller, and in an alloy it also counts how the atoms share the space.", "Our own script averages the atoms' charges, and gives any maximum of the density on a bond between two like atoms of a non-metal or metalloid to those atoms.", "The remaining notes are on the crystal's structure and ground state.", "In a crystal of molecules, the gap in r²SCAN+rVV10 was typically 35 to 45% narrower than by G₀W₀ in our tests."], "caution": "The crystal's structure or ground state is in some doubt; see the notes after the results.", "structure": {"cell": {"a": 6.477, "c": 13.761}, "sites": [["C", "4a", 0.0344, 0.331, 0], ["C", "4a", 0.0763, 0.6605, 0.9663], ["C", "4a", 0.0903, 0.2556, 0.5345], ["C", "4a", 0.1157, 0.6315, 0.5836], ["C", "4a", 0.1783, 0.4143, 0.6016], ["C", "4a", 0.2743, 0.5858, 0.0159], ["H", "4a", 0.0198, 0.176, 0.9708], ["H", "4a", 0.1128, 0.5639, 0.7278], ["H", "4a", 0.1089, 0.7701, 0.9087], ["H", "4a", 0.2145, 0.1865, 0.4915], ["H", "4a", 0.2299, 0.7511, 0.596], ["H", "4a", 0.2996, 0.6586, 0.0864], ["H", "4a", 0.3331, 0.3847, 0.6283], ["H", "4a", 0.4075, 0.6108, 0.9688], ["O", "4a", 0.0035, 0.5254, 0.4238], ["O", "4a", 0.2425, 0.3667, 0.027], ["N", "4a", 0.0332, 0.5194, 0.6674], ["F", "4a", 0.0005, 0.092, 0.5882]], "relaxed_in": "r²SCAN+rVV10", "starting_structure": "a measured one from the Crystallography Open Database"}, "values": {"mean_charges_e": {"C": 0.48, "H": 0.12, "O": -1.09, "N": -0.99, "F": -0.68}, "charges_of_unlike_sites_e": {"C1": 0.99, "C2": 0.48, "C3": 0.5, "C4": 0.23, "C5": 0.23, "C6": 0.45, "H1": 0.1, "H2": 0.42, "H3": 0.1, "H4": 0.09, "H5": 0.09, "H6": 0.06, "H7": 0.07, "H8": 0.05}, "mean_basin_volumes_Å3": {"C": 7.2, "H": 5.7, "O": 13.7, "N": 14.9, "F": 13.7}}, "ground_state": {"method": "r²SCAN+rVV10", "program": "our DFT code", "energy_above_hull_meV_per_atom": 366, "magnetic_order": "none"}, "notes_on_the_results": {"notes": ["The remaining notes are on the crystal's structure and ground state.", "Its volume ends 5% smaller than in the measured structure from which it began. The calculation leaves out thermal and zero-point expansion.", "Another structure of this formula, a measured one (COD 4025406) in space group P2_12_12_1, lies 7 meV per atom below the crystal."]}, "run_times": {"this_property": ["Our DFT code, r²SCAN+rVV10 single point with Bader charges (72 atoms, 64 k-points): 50 s on 16 vCPUs (Intel Xeon)."]}}